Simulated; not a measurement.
{"formula": "SrGdAuSe3", "space_group": "Cmcm", "property": "magnetic ground state among collinear orders", "method": {"name": "r²SCAN+rVV10", "program": "dft", "known_error": "On compounds whose moments are Gd's in our tests, it told rightly whether a magnet has a net moment or is an antiferromagnet in 74 of 88, and gave a net moment to 14 of the 68 antiferromagnets. Its competing phases and elements may have used any of our builds. Put on one zero, their energies agreed within 0.13 meV per atom in nine of ten, but about one magnetic run in fifty ended in another state."}, "notes": ["The moments are spins alone, and a site's is that within a sphere whose radius is about 0.4 of its atom's shortest bond.", "The values with spin–orbit coupling rest on a further run, with no atom moved and the spins started along c. All the others leave it out.", "The gap in r²SCAN+rVV10 is typically 20 to 30% too narrow, by our tests."], "caution": "Some of these results are doubtful; see the notes after them.", "values": {"magnetic_order": "antiferromagnetic", "kind_of_order_is_decided_in_this_method": false, "net_moment_μB_per_formula_unit": 0.0, "site_moments_μB": {"Gd": [6.99, -6.99]}, "with_spin_orbit": {"sizes_of_spin_moments_μB": {"Gd": 6.96}}, "without_it_on_the_same_k_points": {"sizes_of_spin_moments_μB": {"Gd": 6.99}}, "list_of_orders": [{"order": "spins opposed in none of the Gd–Gd pairs at 4.14 Å, all at 5.33 Å and all at 7.18 Å", "energy_meV_per_magnetic_atom": -0.6}, {"order": "the ground state's order (spins opposed in none of the Gd–Gd pairs at 4.14 Å, all at 5.33 Å and none at 7.18 Å)", "energy_meV_per_magnetic_atom": -0.5}, {"order": "spins opposed in none of the Gd–Gd pairs at 4.14 Å, half at 5.33 Å and all at 7.18 Å", "energy_meV_per_magnetic_atom": -0.5}, {"order": "spins opposed in all of the Gd–Gd pairs at 4.14 Å, none at 5.33 Å and half at 7.18 Å", "energy_meV_per_magnetic_atom": -0.5}, {"order": "parallel spins", "energy_meV_per_magnetic_atom": 0}]}, "structure": {"cell": {"a": 4.142, "b": 13.745, "c": 10.665}, "sites": [["Sr", "4c", 0, 0.243, 0.25], ["Gd", "4a", 0, 0, 0], ["Au", "4c", 0, 0.5322, 0.25], ["Se", "4c", 0, 0.9105, 0.25], ["Se", "8f", 0, 0.3558, 0.5557]], "relaxed_in": "r²SCAN+rVV10", "starting_structure": "a calculated one from the Alexandria database"}, "ground_state": {"method": "r²SCAN+rVV10", "program": "dft", "energy_above_hull_meV_per_atom": 36}, "notes_on_the_results": {"notes": ["By their coarse meshes of k-points, the list's energies can be several meV off.", "The lowest orders that were compared lie within 1 meV per magnetic atom of each other, so in this method the crystal would order only below about 10 K, if at all, unless other pairs of spins couple more strongly.", "The magnetic order is undecided, since the lowest states are too close to rank with confidence. One of them has a net moment of 7.0 μB per formula unit, and the values are for another. Spins are parallel out to 4.14 Å, and opposed in all of the Gd–Gd pairs at 5.33 Å and in all at 6.75 Å. The spins form alternating (001) layers, 5.3 Å apart.", "This is the lowest state found from nine collinear starts. The list's distances and energies, per Gd, are from rougher runs with fewer k-points, on the structure relaxed from parallel spins. With the full k-points, and relaxed only where that promised a gain, this state lies 0.1 meV per Gd below parallel spins. Relaxing this order promised next to no gain, so its structure is the one to which the parallel start relaxed. The gap depends on the order: in r²SCAN+rVV10 and on the same k-points, another state, with a net moment of 7.0 μB per formula unit, has a gap that is 0.15 eV narrower. The list leaves out further states, from −0.4 up."]}}